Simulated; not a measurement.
{"formula": "Na2YSbSe4", "space_group": "P2/m", "property": "orbital make-up of the electronic states", "method": {"name": "r²SCAN+rVV10, with Löwdin's projections of the states", "program": "our DFT code", "known_error": "In our tests on 61 crystals, our DFT code and VASP agreed within 0.05 eV on a centre and 1 point on a share nine times in ten, but another choice of orbitals often changes a share by 10 to 60% of itself, and typically moves a centre by 0.1 eV, or by 0.3 for an early metal's d and 0.7 for a metal's p."}, "notes": ["Our DFT code projects the states on free atoms' orbitals, made orthogonal by Löwdin's method, and our own script averages over energy, so counts and shares are approximate.", "A shell's centre is the mean energy of the middle 80% of its filled states, over all its element's atoms, and its marks are the means around their 10% and 90% points. Its count includes its share of the bonds, so a formally empty shell has one too.", "Energies are from the valence-band top, and states are counted down to −17 eV. A shell may have gaps between its marks, so its centre is a mean and needn't be a level. Weight in a distant band can pull a mark far out, and the centre too.", "The shares of the highest filled and the lowest empty state are means over any states that are degenerate with them. Those within 0.3 eV can differ, since a flatter band nearby can outweigh that state.", "The rest of the states lies in shells that aren't named, such as most elements' outer s, or in no orbital, as between the atoms. Most metals' empty p shells aren't projected on, so their neighbours' counts and shares take in part of that weight.", "The d shell of Y is wide enough to take in part of the neighbours' states, so its weight in the filled states can be too high.", "These states are calculated without spin–orbit coupling, which would split Sb 5p and Se 4p.", "The remaining notes are on the crystal's structure and ground state.", "The gap in r²SCAN+rVV10 is typically 20 to 30% too narrow, by our tests."], "values": {"filled_shells": {"Y 4d": {"electrons_per_atom": 1.8, "centre_eV": null, "lower_mark_eV": null, "upper_mark_eV": -1.2}, "Sb 5s": {"electrons_per_atom": 2.0, "centre_eV": -8.02, "lower_mark_eV": -12.4, "upper_mark_eV": -0.6}, "Sb 5p": {"electrons_per_atom": 2.3, "centre_eV": null, "lower_mark_eV": null, "upper_mark_eV": -2.6}, "Se 4p": {"electrons_per_atom": 4.8, "centre_eV": -2.3, "lower_mark_eV": -4.1, "upper_mark_eV": -1.0}}, "shares_within_0.3_eV_of_the_valence_band_top_percent": {"Se 4p": 73, "Sb 5s": 19, "Y 4d": 5, "Sb 5p": 1, "the rest": 2}, "shares_within_0.3_eV_of_the_conduction_band_bottom_percent": {"Sb 5p": 57, "Se 4p": 16, "Y 4d": 1, "the rest": 25}, "shares_of_the_highest_filled_state_percent": {"Se 4p": 80, "Sb 5s": 18, "the rest": 2}, "shares_of_the_lowest_empty_state_percent": {"Sb 5p": 59, "Se 4p": 8, "Y 4d": 1, "the rest": 32}}, "structure": {"cell": {"a": 7.165, "b": 4.105, "c": 7.27, "beta": 108.95}, "sites": [["Na", "1a", 0, 0, 0], ["Na", "1e", 0.5, 0.5, 0], ["Y", "1f", 0, 0.5, 0.5], ["Sb", "1g", 0.5, 0, 0.5], ["Se", "2m", 0.244, 0, 0.7328], ["Se", "2n", 0.2537, 0.5, 0.2652]], "relaxed_in": "r²SCAN+rVV10", "starting_structure": "a calculated one from the Alexandria database"}, "ground_state": {"method": "r²SCAN+rVV10", "program": "our DFT code", "energy_above_hull_meV_per_atom": 12, "magnetic_order": "none"}, "notes_on_the_results": {"notes": ["Part of Y 4d lies far down, among the s bands, which pull its lower mark down to −11.8 eV, and can pull its centre too, which comes out at −3.39 eV, so neither is given as a value.", "Part of Sb 5p lies far down, among the s bands, which pull its lower mark down to −10.9 eV, and can pull its centre too, which comes out at −4.37 eV, so neither is given as a value."]}, "run_times": {"this_property": ["Our DFT code, r²SCAN+rVV10 single point with density of states (8 atoms, 96 k-points, 896-point k-mesh for the density of states): 56 s on 16 vCPUs (Intel Xeon)."]}}